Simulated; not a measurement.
{"formula": "ZnCoF5", "space_group": "P-1", "property": "effective masses", "method": {"name": "r²SCAN+U without spin–orbit coupling or phonons, as the bare bands' conductivity masses, averaged over each edge's carriers at 300 K", "program": "The DFT code and BoltzTraP2 26.3.1"}, "notes": ["A carrier's mass is the harmonic mean over directions.", "The distance to the next band is the least at one k-point, among the states within 0.1 eV of the edge.", "The moments are held in their order, which a real crystal may have lost at 300 K. Another order, even of nearly the same energy, can halve or double a heavy mass.", "Values are capped at 50 mₑ. A heavier mass is only rough, and the interpolation's noise can make it far too light.", "These masses can depend strongly on the U, and with the same U two codes differed by a quarter in one of our tests. Real carriers in such a crystal may hop as small polarons, which are left out.", "The remaining notes are on the crystal's structure and ground state.", "In our tests on five chlorides and bromides, the gap in r²SCAN with a U was up to 1.5 eV too narrow. We have tested no fluoride, whose gap may be several eV too narrow.", "r²SCAN+U can choose the wrong magnetic order, or give one to a crystal that really has none."], "caution": "Some of these results are doubtful; see the notes after them.", "structure": {"cell": {"a": 5.132, "b": 5.308, "c": 7.204, "alpha": 109.78, "beta": 96.46, "gamma": 107.99}, "sites": [["Zn", "2i", 0.4652, 0.2374, 0.7644], ["Co", "1a", 0, 0, 0], ["Co", "1g", 0, 0.5, 0.5], ["F", "2i", 0.1142, 0.8728, 0.7407], ["F", "2i", 0.1798, 0.3608, 0.6521], ["F", "2i", 0.2717, 0.9059, 0.1204], ["F", "2i", 0.292, 0.3539, 0.0372], ["F", "2i", 0.3482, 0.7125, 0.4508]], "relaxed_in": "r²SCAN+U (U = 2.3 eV on Co)", "starting_structure": "a calculated one from the Alexandria database"}, "values": {"electron_mass_mₑ": "over 50", "electron_masses_by_direction_mₑ": {"at 3° from [011]": "over 50", "at 6° from [1−11]": "over 50", "at 20° from [110]": "over 50"}, "electron_density_of_states_mass_mₑ": 33, "effective_density_of_conduction_states_at_300_K_per_cm3": 4.7e+21, "distance_to_the_next_conduction_band_of_its_spin_eV": 0.12, "hole_mass_mₑ": 2.3, "hole_masses_by_direction_mₑ": {"at 15° from [1−11]": 0.97, "at 23° from [110]": 4.6, "at 15° from [10−1]": 17}, "hole_density_of_states_mass_mₑ": 3.5, "effective_density_of_valence_states_at_300_K_per_cm3": 1.6e+20, "distance_to_the_next_valence_band_of_its_spin_eV": 0.23}, "ground_state": {"method": "r²SCAN+U", "program": "dft", "energy_above_hull_meV_per_atom": 33, "magnetic_order": "antiferromagnetic"}, "notes_on_the_results": {"notes": ["Electrons: 730 mₑ at 3° from [011], 2900 at 6° from [1−11] and 7500 at 20° from [110], with a harmonic mean of 1600. Their density-of-states mass, with all bands and valleys, is 33.0 mₑ. At the edge's own wavevector, the next band of its spin lies 0.12 eV higher. Among the states within 0.1 eV of the edge, that vertical distance is no smaller.", "The gap of these bands, 1.95 eV, is well under HSE06's, 3.69, but HSE06 can overstate the gaps of such compounds, so either may be the nearer.", "The magnetic cell is twice as large as the crystal's primitive cell. That folds the bands, so the next band can be the same one, brought from another wavevector."], "on_the_method": {"known_error": "We have no test on magnets or on bands as narrow as its electrons', whose masses depend strongly on the functional and the U, and whose real carriers often hop as small polarons."}}, "run_times": {"this_property": ["r²SCAN+U single point with band energies, 8 runs (28 atoms, 120 k-points, spin-polarised): from 55 s (bands at 86 k-points) to 88 s (bands at 271 k-points) on 16 vCPUs (AMD EPYC), summing to 8.9 min.", "BoltzTraP2, band interpolation and Boltzmann transport (28 atoms, 12 bands, 621 irreducible k-points): 9 s on 4 vCPUs (AMD EPYC).", "Together these used 2.4 vCPU-hours."]}}